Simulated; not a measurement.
{"step": "Ru(dmbd)(CO)3* → Ru(dmbd)(CO)2* + CO*", "covered_by": "H*, 20 in the cell, or 11.8 a nm²", "abbreviations": {"dmbd": "2,3-dimethylbutadiene, C6H10"}, "face": "Ru(10-15)", "about": "Part of a network of reactions for the thermal atomic layer deposition of Ru on itself. The slab was cut from the crystal at rev-vdW-DF2's lattice (a = 2.711, c = 4.276 Å), and is 7.2 Å thick, with its lowest 50% of atoms held. It has narrow (0001) terraces, between steps of both close-packed sorts. In rev-vdW-DF2's tests of this slab with Cl, CO and an adatom, a finer k-mesh than the energies' moved an energy of adsorption by up to 0.01 eV (0.6%), a wider cell (where the site was the same) by 0.01 eV (0.6%), and more held layers by 0.13 eV (7.0%), where the percentages are of those energies' mean size.", "method": "Plane-wave PAW DFT in our DFT code. rev-vdW-DF2 made the structures and vibrations, from starts that learned potentials proposed, and r²SCAN+rVV10, optB88-vdW and RPBE are single points on those structures. optB88-vdW is close kin to rev-vdW-DF2, so their agreement shows little. RPBE has no dispersion, so it binds large fragments too weakly, to the slab and to each other. A star marks what is adsorbed. Energies are electronic, with no zero-point energy unless they say so. PET-MAD ran with D3 dispersion. The slab is Ru100, with its lowest 50 atoms held, in a cell of 1.69 nm² by 25 Å, with a dipole correction. Its k-mesh is 2×2 shifted for structures and 2×2 shifted for energies, which are extrapolated from a Gaussian smearing of 0.2 eV. Each energy had a search for lower electronic states. rev-vdW-DF2's also tested for a magnet, and the other methods have spin only where it found one. In a bond or a structure the slab's atoms are marked (s) and the layer's (l), and z is from the slab's highest atom under the layer alone. Atoms count as bonded within 1.22 times the sum of their covalent radii plus 0.1 Å, and hollows of different stacking aren't told apart. Wavenumbers are with the slab held still, so by the reduced mass the stretch of a bond to one of its atoms is too low, by up to about half where that atom is much the lighter. The layer is held still too, so the stretch of a heavy atom's bond to one of its light atoms can be several times too low. The layer's copies are spectators, and whatever the equation names is added to them. Every structure has that same count, which stay whole on the slab but are arranged anew, and its energy is taken against the layer alone, as its own search arranged it, which needn't be the lowest way. What is added can squeeze the spectators into the rest of a small cell, which can cost more than on a wide face at this coverage. Only a metal atom that is added, bare or in a complex, may bond to spectators, and not if one of its ligands is their like. Any other bond to one counts as another species, and so as another step. Whether such a layer would form, or last at a process's temperature, isn't tested here. Each reactant and product is at its lowest found, in a cell of its own with the whole layer. But Ru(dmbd)(CO)3* was sought by landing the free molecule, so a lower form may lie behind a barrier. A path may pass through such a form, and the values still count from the given one.", "the_layer_alone_in_rev-vdW-DF2": {"copies_by_their_bonds": {"H to 3 Ru": 10, "H to 2 Ru": 10}}, "search": "The learned potential PET-MAD began 18 scans and 40 guesses with the bonds half made, tried tops in 64 further arrangements of the spectators, and refined the lowest. A further search put DFT's top on the clean face among the spectators. DFT tried only the lowest few paths, and a lower one may exist. Moves between sites, of the spectators too, are taken to be faster than the step.", "known_errors": ["Against 15 barriers of small molecules on Ru, Rh, Ir and NiAl, derived from measurements (three are those of functionals that match molecular beams, one of them RPBE), the mean absolute error was 0.41 eV (46% of the mean size) in rev-vdW-DF2, 0.50 (55%) in r²SCAN+rVV10, 0.35 (39%) in optB88-vdW and 0.16 (18%) in RPBE. On average rev-vdW-DF2 put the 7 from the gas 0.56 eV (77%) too low, the 5 splittings on the surface 0.29 eV (31%) too low and the 3 recombinations 0.28 eV (22%) too high. In rev-vdW-DF2, 29 differences between them of over 0.2 eV (0.87 on average) were 58% off, and 86% had the right sign. So rev-vdW-DF2 missed our pass mark (0.2 eV and 25%, with differences under 50% off and 85% right in sign). RPBE met it. Trends between faces are barely tested. No measured case had a halogen, a precursor or a large ligand, or was on Mo or a silicide.", "In all 26 whole reactions that were checked against tabulated enthalpies (of metal halides, carbonyls and RuO₄), all four methods put the way from the gaseous precursor to the film too far uphill, by a mean 1.6 to 1.9 eV a molecule (47% to 57% of the mean size). Their spread doesn't show this error, and how it's shared among the steps is unknown.", "That check is of clean faces. Among spectators only two values were checked, water's binding among O on Ru and CO's barrier to burning among O on Rh (with 0.44 of a layer, against the measured 0.5), and the mean absolute error was 0.18 eV (20% of the mean size) in rev-vdW-DF2, 0.33 (37%) in r²SCAN+rVV10, 0.18 (21%) in optB88-vdW and 0.27 (30%) in RPBE. These are too few for a pass.", "A lower arrangement may exist. A fragment that is no step's reactant has seldom had such a start.", "Of 161 random states and tops on covered faces, a search twice as long from another seed found one lower by over 0.1 eV for 29 (18%), by 1.12 eV at most, and only a higher one for 25. It found one for 1 of the 2 that had none.", "In 14 random cases with no spin in the narrower cells, VASP's r²SCAN+rVV10 gave the saddles' heights over their two ends within 0.008 eV of this program's on average (1.0% of their mean size), and 0.04 eV at worst."], "outcome": "The top is a saddle that was converged on DFT's forces, with a negative curvature along its mode. DFT relaxations from its two sides gave the structures before and after it. Those could stop at 0.05 eV/Å, so either may be a shelf and no true minimum.", "top_above_the_reactants_eV": {"covered": {"rev-vdW-DF2": 0.18, "r²SCAN+rVV10": 0.22, "optB88-vdW": 0.15, "RPBE": 0.06, "range": "0.16 eV, 105% of their mean size (0.07 eV without RPBE)"}, "clean": {"rev-vdW-DF2": 0.03, "r²SCAN+rVV10": -0.04, "optB88-vdW": 0.09, "RPBE": 0.25}}, "top_above_the_free_molecule_eV": {"covered": {"rev-vdW-DF2": -2.63, "r²SCAN+rVV10": -3.25, "optB88-vdW": -2.31, "RPBE": 0.59, "range": "3.84 eV, 175% of their mean size (0.94 eV without RPBE)", "signs": "differ, but only by RPBE's"}, "clean": {"rev-vdW-DF2": -4.82, "r²SCAN+rVV10": -5.64, "optB88-vdW": -4.58, "RPBE": -1.64}}, "rise_of_the_top_from_the_clean_face_eV": {"rev-vdW-DF2": 2.19, "r²SCAN+rVV10": 2.39, "optB88-vdW": 2.27, "RPBE": 2.22, "range": "0.20 eV, 9% of their mean size (0.20 eV without RPBE)", "signs": "agree"}, "entrance": "PET-MAD pressed the molecule through the layer onto the slab and lifted it off in several ways, and DFT relaxed only the highest point of the lowest one or two, with the height of its centre held and springs that keep its bonds from stretching far, which can raise it. A point whose layer then moved by over 0.8 Å is passed over, so the easiest way in may be lower. It lay 3.4 Å from the slab, and at -0.41 eV against the free molecule in rev-vdW-DF2. So no clear barrier over the gas was seen, but the potential may hide one further in.", "rates": {"about": "By transition-state theory, at kT/h over the highest in free energy of the top and the two sides, with no tunnelling, diffusion or count of equivalent paths. Where two fragments meet, a constant is per site, and is to be multiplied by both coverages. The adsorbate's atoms vibrate harmonically on a rigid slab, with imaginary modes and those under 50 cm⁻¹ raised to that, which understates the entropy of what is loosely bound. They leave out the layer's own vibrations and the entropy of its arrangements. The products apart have no energy here, so no rise to them is counted.", "°C": [200, 300, 400], "forward": {"rev-vdW-DF2_zero_point_change_to_the_top_eV": 0.01, "rev-vdW-DF2_prefactor_over_the_top_at_300_°C_per_s": "1.4e+12", "log10_rate_constant_per_s": {"rev-vdW-DF2": [10.1, 10.5, 10.7], "r²SCAN+rVV10": [9.7, 10.1, 10.4], "optB88-vdW": [10.4, 10.7, 10.9], "RPBE": [11.4, 11.5, 11.6], "range": [1.7, 1.4, 1.2], "range_without_RPBE": [0.7, 0.6, 0.5]}}, "from_the_gas": {"about": "Of an ideal gas that is trapped at every collision, and then either leaves or takes this step, on 15 sites a nm². It assumes a free way to where the path begins, which may be a ready hole in the layer, so the real chance may be orders of magnitude lower.", "collisions_per_site_and_s_at_10_Pa": [4900.0, 4500.0, 4100.0], "log10_chance_per_collision_if_the_way_in_is_free": {"rev-vdW-DF2": [0.0, 0.0, 0.0], "r²SCAN+rVV10": [0.0, 0.0, 0.0], "optB88-vdW": [0.0, 0.0, 0.0], "RPBE": [-14.6, -13.5, -12.7], "range": [14.6, 13.5, 12.7], "range_without_RPBE": [0.0, 0.0, 0.0]}}}, "in_rev-vdW-DF2": {"apart": {"Ru(dmbd)(CO)3*": "Ru to 5 Ru; C to 2 Ru (×2); C to 1 Ru (×2); O to 1 Ru (×2)"}, "along_the_path": {"before": {"eV_against_the_top_on_the_structures_mesh": -0.03, "parting_Ru1–C20_Å": 2.23, "bonded": "Ru to 3 Ru; C to 2 Ru (×3); O to 1 Ru; O to 2 Ru"}, "top": {"eV_against_the_top_on_the_structures_mesh": 0.0, "parting_Ru1–C20_Å": 2.63, "bonded": "Ru to 5 Ru; C to 2 Ru (×3); O to 1 Ru; O to 2 Ru"}, "after": {"eV_against_the_top_on_the_structures_mesh": -0.2, "parting_Ru1–C20_Å": 3.65, "bonded": "Ru to 5 Ru; C to 3 Ru (×2); O to 1 Ru; C to 2 Ru; O to 2 Ru"}}, "at_the_top": {"bonds_to_the_slab_Å": {"Ru1–Ru(s)": [2.72, 2.85, 3.01, 3.04, 3.11], "C18–Ru(s)": [2.07, 2.45], "O19–Ru(s)": [2.22], "C20–Ru(s)": [1.94, 2.27], "C22–Ru(s)": [2.05, 2.06], "O23–Ru(s)": [2.24, 2.24]}, "own_bonds_Å": {"Ru1–C2": 2.21, "Ru1–C5": 2.25, "C2–C5": 1.43, "C5–C6": 1.5, "Ru1–C10": 2.27, "C5–C10": 1.43, "Ru1–C11": 2.24, "C10–C11": 1.43, "C10–C14": 1.5, "Ru1–C18": 2.06, "C18–O19": 1.23, "C20–O21": 1.18, "Ru1–C22": 2.07, "C22–O23": 1.3}, "bader_charge_e": -1.17, "bader_charges_e": {"Ru1": 0.58, "C2": -0.12, "C5": -0.06, "C6": 0.03, "C10": -0.05, "C11": -0.15, "C14": 0.03, "C18": 0.47, "O19": -1.09, "C20": 0.7, "O21": -1.1, "C22": 0.27, "O23": -1.06}, "work_function_eV": {"the_layer_alone": 5.53, "with_it": 4.83}, "wavenumbers_cm-1": "34i 57 67 85 109 112 134 160 179 192 204 217 236 256 265 295 315 317 324 330 344 360 370 381 424 436 443 468 478 490 495 521 574 720 757 829 891 921 973 980 983 994 1002 1016 1177 1188 1272 1326 1362 1365 1401 1416 1428 1442 1454 1461 1471 1476 1785 2933 2938 2998 2998 3005 3047 3056 3074 3082 3136", "to_the_nearest_spectators_Å": ["H12–H(l) 2.10", "C20–H(l) 2.26", "H15–H(l) 2.46"], "structure_Å": "Ru1 0.00 0.00 1.16; C2 1.09 -0.62 2.98; H3 1.03 -1.71 3.02; H4 2.09 -0.23 3.14; C5 -0.02 0.17 3.40; C6 0.09 1.41 4.24; H7 -0.50 2.24 3.83; H8 -0.31 1.20 5.25; H9 1.13 1.74 4.34; C10 -1.29 -0.34 2.99; C11 -1.26 -1.53 2.19; H12 -2.24 -1.85 1.82; H13 -0.59 -2.36 2.40; C14 -2.58 0.27 3.42; H15 -3.40 0.03 2.72; H16 -2.85 -0.17 4.40; H17 -2.53 1.36 3.54; C18 -1.50 1.28 0.53; O19 -2.40 1.90 1.09; C20 1.97 1.70 1.52; O21 2.59 1.82 2.52; C22 1.20 -1.45 0.29; O23 1.67 -2.63 0.60; Ru(s) 0.42 -0.90 -1.52; Ru(s) -0.89 1.45 -1.45; Ru(s) -2.20 -0.81 -0.78; Ru(s) 2.41 0.18 -0.10; Ru(s) 1.14 2.52 -0.02; Ru(s) -3.52 1.64 -0.81; Ru(s) 1.67 -3.31 -1.54; Ru(s) 3.74 -2.18 -0.14; H(l) -4.24 -1.86 1.17; H(l) 2.62 3.52 0.33; H(l) -5.21 0.66 1.18"}}, "notes": ["The two faces' tops are bound in unlike ways, so their difference includes a change of path.", "Where a top lies below the reactants or the products, the barrier is only the rise to the higher of those.", "In RPBE the reactant lies above the free molecule at this structure, so barriers and rates from that state mean little there."], "doubts": ["Some of these results are doubtful; see the notes after them."], "notes_on_the_results": {"doubts": ["In rev-vdW-DF2 2 of 6 starts of Ru(dmbd)(CO)3* didn't stay as they were. The lowest of those became Ru(dmbd)(CO)2* + CO*, 0.41 eV above the given state, which may be short-lived.", "On PET-MAD 6 of 56 starts of Ru(dmbd)(CO)3* broke up, so it may split where it reaches the slab, as most of those starts put it in a ready hole in the layer. Its state is only the lowest that stayed whole.", "On PET-MAD 18 of 112 starts of Ru(dmbd)(CO)3* on the clean face broke up, so it may split as it lands. Its state is only the lowest that stayed whole."]}, "run_times": ["a search for a fragment's layers with the learned potential PET-MAD (140 atoms): 1,670 s on 16 vCPUs (AMD EPYC).", "anneals by molecular dynamics, and relaxations with a learned potential, and not DFT (120 atoms): 63 s on one shared H100.", "relaxations with a learned potential, and not DFT (120 atoms): 1 s on one shared H100.", "rev-vdW-DF2 relaxation of a slab in our DFT code, 4 runs (120 atoms): 158 to 213 s each on 16 vCPUs (AMD EPYC).", "rev-vdW-DF2 single point on a slab in our DFT code, with a search for lower electronic states, 4 runs (120 to 143 atoms): 68 to 1,258 s each on 16 vCPUs (AMD EPYC, Intel Xeon).", "a search for a fragment's poses with the learned potential PET-MAD (123 atoms): 3,363 s on 16 vCPUs (Intel Xeon).", "a search for a step's saddles with the learned potential PET-MAD, 3 runs (123 to 143 atoms): 782 to 3,054 s each on 16 vCPUs (AMD EPYC, Intel Xeon).", "a search for a fragment's poses among spectators with the learned potential PET-MAD (143 atoms): 2,084 s on 16 vCPUs (Intel Xeon).", "rev-vdW-DF2 search for a saddle and its ends in our DFT code, with the learned potential PET-MAD choosing the steps (143 atoms): 1,734 s on 16 vCPUs (AMD EPYC).", "r²SCAN+rVV10 single point on a slab in our DFT code, with a search for lower electronic states, 2 runs (120 to 143 atoms): 395 to 509 s each on 16 vCPUs (AMD EPYC, Intel Xeon).", "optB88-vdW single point on a slab in our DFT code, with a search for lower electronic states, 2 runs (120 to 143 atoms): 85 to 111 s each on 16 vCPUs (AMD EPYC, Intel Xeon).", "RPBE single point on a slab in our DFT code, with a search for lower electronic states, 2 runs (120 to 143 atoms): 63 to 82 s each on 16 vCPUs (AMD EPYC, Intel Xeon).", "rev-vdW-DF2 force constants of an adsorbate by finite differences in our DFT code, 4 runs (143 atoms): 1,179 to 5,190 s each on 16 vCPUs (AMD EPYC, Intel Xeon)."]}